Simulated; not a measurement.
{"formula": "C17H19ClO", "space_group": "P-1", "property": "effective masses", "method": {"name": "r²SCAN+rVV10 without spin–orbit coupling or phonons, as the bare bands' conductivity masses, averaged over each edge's carriers at 300 K", "program": "The DFT code and BoltzTraP2 26.3.1"}, "notes": ["A carrier's mass is the harmonic mean over directions.", "The distance to the next band is the least at one k-point, among the states within 0.1 eV of the edge.", "A density-of-states mass gives the effective density of states at 300 K, and can lie under the conductivity mass where a band isn't parabolic.", "Values are capped at 50 mₑ. A heavier mass is only rough, and the interpolation's noise can make it far too light.", "Coordinates of k are in the reciprocal axes of the conventional cell.", "The remaining notes are on the crystal's structure and ground state.", "In a crystal of molecules, the gap in r²SCAN+rVV10 was typically 35 to 45% narrower than by G₀W₀ in our tests."], "values": {"electron_mass_mₑ": 6.2, "electron_masses_by_direction_mₑ": {"at 4° from [110]": 3.1, "at 19° from [1−10]": 6.7, "normal to the ab plane": "over 50"}, "electron_density_of_states_mass_mₑ": 7.3, "effective_density_of_conduction_states_at_300_K_per_cm3": 4.9e+20, "conduction_bottom_at": "Γ", "distance_to_the_next_conduction_band_eV": 0.01, "hole_mass_mₑ": 8.9, "hole_masses_by_direction_mₑ": {"at 16° from the normal to the ac plane": 3.4, "at 2° from a": 24, "normal to the ab plane": "over 50"}, "hole_density_of_states_mass_mₑ": 7.7, "effective_density_of_valence_states_at_300_K_per_cm3": 5.4e+20, "valence_top_at": "zone-boundary point k = (0, 0.5, 0)", "distance_to_the_next_valence_band_eV": 0.0}, "structure": {"cell": {"a": 5.748, "b": 8.551, "c": 15.212, "alpha": 103.21, "beta": 97.66, "gamma": 105.65}, "sites": [["C", "2i", -0.0059, 0.2212, 0.2587], ["C", "2i", 0.0138, 0.5921, 0.1471], ["C", "2i", 0.033, 0.3407, 0.5388], ["C", "2i", 0.0678, 0.4614, 0.6218], ["C", "2i", 0.0745, 0.2051, 0.937], ["C", "2i", 0.0905, 0.5741, 0.8301], ["C", "2i", 0.0886, 0.3966, 0.2441], ["C", "2i", 0.0868, 0.0038, 0.3216], ["C", "2i", 0.1592, 0.0967, 0.709], ["C", "2i", 0.1304, 0.5293, 0.3356], ["C", "2i", 0.1623, 0.1614, 0.3058], ["C", "2i", 0.1808, 0.3716, 0.9168], ["C", "2i", 0.2002, 0.7735, 0.5029], ["C", "2i", 0.2522, 0.8798, 0.7709], ["C", "2i", 0.3283, 0.038, 0.7548], ["C", "2i", 0.3635, 0.6425, 0.378], ["C", "2i", 0.3983, 0.7645, 0.461], ["H", "2i", 0.018, 0.0986, 0.8752], ["H", "2i", 0.0802, 0.7971, 0.0284], ["H", "2i", 0.0813, 0.695, 0.2111], ["H", "2i", 0.1389, 0.6805, 0.8924], ["H", "2i", 0.1875, 0.3381, 0.5053], ["H", "2i", 0.174, 0.5897, 0.1158], ["H", "2i", 0.2161, 0.2203, 0.6972], ["H", "2i", 0.2503, 0.5507, 0.653], ["H", "2i", 0.2187, 0.9578, 0.3576], ["H", "2i", 0.2619, 0.5747, 0.8063], ["H", "2i", 0.2503, 0.4736, 0.9813], ["H", "2i", 0.2264, 0.8673, 0.5679], ["H", "2i", 0.2954, 0.3335, 0.159], ["H", "2i", 0.3389, 0.3677, 0.8843], ["H", "2i", 0.3537, 0.2398, 0.3299], ["H", "2i", 0.3875, 0.8367, 0.8069], ["H", "2i", 0.4187, 0.147, 0.5078], ["H", "2i", 0.5203, 0.1155, 0.7785], ["H", "2i", 0.4825, 0.3656, 0.6543], ["O", "2i", 0.3232, 0.4161, 0.218], ["Cl", "2i", 0.3037, 0.1608, 0.0138]], "relaxed_in": "r²SCAN+rVV10", "starting_structure": "a measured one from the Crystallography Open Database"}, "ground_state": {"method": "r²SCAN+rVV10", "program": "dft", "energy_above_hull_meV_per_atom": 140, "magnetic_order": "none"}, "notes_on_the_results": {"notes": ["Electrons, whose edge lies at Γ: 3.09 mₑ at 4° from [110], 6.66 at 19° from [1−10] and 74 normal to the ab plane, with a harmonic mean of 6.16. Their density-of-states mass, with all bands and valleys, is 7.26 mₑ. At the edge's own wavevector, the next band lies 0.09 eV higher. Among the states within 0.1 eV of the edge, that vertical distance falls to about 0.01 eV.", "Holes, whose edge lies at the zone-boundary point k = (0, 0.5, 0): 3.41 mₑ at 16° from the normal to the ac plane, 23.8 at 2° from a and 360 normal to the ab plane, with a harmonic mean of 8.87. Their density-of-states mass, with all bands and valleys, is 7.71 mₑ. At the edge's own wavevector, the next band lies 0.12 eV lower. Among the states within 0.1 eV of the edge, that vertical distance falls to zero."], "on_the_method": {"known_error": "We have no test on crystals of molecules or on bands as narrow as its electrons' and holes', whose masses depend strongly on the functional, and whose real carriers often hop as small polarons."}}, "run_times": {"this_property": ["r²SCAN+rVV10 single point with band energies, 5 runs (76 atoms, 16 k-points): from 18 s (bands at 33 k-points) to 65 s (bands at 320 k-points) on 16 vCPUs (AMD EPYC), summing to 3.4 min.", "BoltzTraP2, band interpolation and Boltzmann transport (76 atoms, 10 bands, 348 irreducible k-points): 6 s on 4 vCPUs (AMD EPYC).", "Together these used 55 vCPU-minutes."]}}